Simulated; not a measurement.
{"formula": "PdCd", "space_group": "P4/mmm", "property": "Seebeck coefficient against doping and temperature", "of": {"carriers": "electrons"}, "method": {"name": "Boltzmann equation at a constant relaxation time, on r²SCAN's bands with spin–orbit coupling", "program": "The DFT code and BoltzTraP2 26.3.1", "known_error": "In our tests on six undoped semimetals at 300 K, it had the wrong sign in four, and missed the measured coefficients by 9 to 177 μV/K. In later tests with the DFT code on ScAs and WSi₂, whose bands overlap by over 1 eV, it had the right signs, and missed their small coefficients by up to 7 μV/K. Our only test on a doped crystal whose bands overlap by over 0.1 eV in r²SCAN was Cu₃SbSe₄, which is really a semiconductor, and there it missed measured coefficients by up to 340 μV/K."}, "notes": ["Each mass is that of one parabolic band with as many electrons and the same conductivity or Seebeck coefficient. Those are of the electrons alone, and count the undoped crystal's own among them.", "The values without an axis are for grains of all orientations side by side.", "While one sign of carrier conducts, the coefficient depends on how the relaxation time changes with energy, and not on its length. The second set of values has scattering in proportion to the density of states, which in doped crystals missed measurements by more, nearly always falling short, and sometimes had the wrong sign. Among undoped semimetals it had the measured sign in CoSi, NbP, NbAs, TaAs and ScAs, but on r²SCAN's bands not in Fe₂VAl.", "Doping only moves the Fermi level in the static crystal's bands, which is crude at 10²¹ per cm³. Phonon drag and polarons are left out, and whether the crystal can be so doped or so heated isn't calculated."], "caution": "Some of these results are doubtful; see the notes after them.", "values": {"seebeck_coefficient_microvolt_per_K": null}, "structure": {"cell": {"a": 3.031, "c": 3.679}, "sites": [["Pd", "1a", 0, 0, 0], ["Cd", "1d", 0.5, 0.5, 0.5]], "relaxed_in": "r²SCAN", "starting_structure": "a measured one from the Crystallography Open Database"}, "ground_state": {"method": "r²SCAN", "program": "dft", "energy_above_hull_meV_per_atom": 0, "magnetic_order": "none"}, "notes_on_the_results": {"notes": ["The interpolation misses further points by about 21 meV and puts a band edge 77 meV beyond every calculated level, which is more than our check allows. So the figures are only a guide, and aren't counted as this crystal's values.", "The undoped crystal's own electrons and holes change the coefficient by 10 μV/K or more up to 10²¹ per cm³ at 300 K, up to 10²¹ at 600 K and up to 10²¹ at 900 K, and the second set's often at heavier doping and lower temperature too. Those values hang on the overlap, and on giving electrons and holes the same relaxation time.", "The bands have an overlap of 6.02 eV, against an overlap of 5.98 eV without spin–orbit coupling. A narrow gap or an overlap can change much with the method, and these results with it.", "Within 0.3 eV of their bottom, the conduction bands have minima at Z (one valley). Valleys with a barrier of under 15 meV between them count as one.", "BoltzTraP2 interpolated the bands from 637 k-points that symmetry leaves distinct, and misses further points in and around the overlap by about 21 meV.", "If the real crystal has a gap, even HSE06 may leave it too narrow or closed, since the structure was relaxed without one, which can move the bonds that set it.", "The undoped values hang on the overlap, and the coefficient above all on the assumption that electrons and holes have the same relaxation time. At 300, 600 and 900 K the two sets disagree even in its sign, so the bands alone don't settle it.", "The highest power factor is sought among the dopings of 10¹⁷ to 10²¹ per cm³ that give the coefficient the carriers' own sign, and leave the Fermi level within 0.5 eV of the overlap. At 300, 600 and 900 K it is still rising at one of those limits. At 300, 600 and 900 K its coefficient is under 100 μV/K in size, so the carriers' own conduction of heat would leave a poor thermoelectric."]}, "run_times": {"this_property": ["r²SCAN+SOC single point with band energies, 3 runs (2 atoms, 1,536 k-points): from 14 s (bands at 112 k-points) to 22 s (bands at 281 k-points) on 4 vCPUs (Intel Xeon), summing to 56 s.", "BoltzTraP2, band interpolation and Boltzmann transport (2 atoms, 8 bands, 637 irreducible k-points): 15 s on 4 vCPUs (AMD EPYC).", "BoltzTraP2, band interpolation and search for valleys (2 atoms, 8 bands, 637 irreducible k-points): 7 s on 4 vCPUs (AMD EPYC).", "Together these used 5.2 vCPU-minutes."]}}